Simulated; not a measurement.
{"formula": "YNi3Co4O12", "space_group": "Im-3", "property": "effective masses", "method": {"name": "r²SCAN+U without spin–orbit coupling or phonons, as the bare bands' conductivity masses, averaged over each edge's carriers at 300 K", "program": "The DFT code and BoltzTraP2 26.3.1"}, "notes": ["The distance to the next band is the least at one k-point, among the states within 0.1 eV of the edge.", "The masses are averaged over magnetic domains.", "A density-of-states mass is that of one band with both spins which would hold as many carriers.", "The moments are held in their order, which a real crystal may have lost at 300 K. Another order, even of nearly the same energy, can halve or double a heavy mass.", "These masses can depend strongly on the U, and with the same U two codes differed by a quarter in one of our tests. Real carriers in such a crystal may hop as small polarons, which are left out.", "Coordinates of k are in the reciprocal axes of the conventional cell.", "The remaining notes are on the crystal's structure and ground state.", "A non-collinear magnetic order, of which none was calculated, may be lower.", "In our tests on oxides, the gap in r²SCAN with a U missed measured ones by 0.5 eV on average, and was about as often too wide as too narrow.", "r²SCAN+U can choose the wrong magnetic order, or give one to a crystal that really has none."], "caution": "Some of these results are doubtful; see the notes after them.", "structure": {"cell": {"a": 7.111}, "sites": [["Y", "2a", 0, 0, 0], ["Ni", "6b", 0, 0.5, 0.5], ["Co", "8c", 0.25, 0.25, 0.25], ["O", "24g", 0, 0.1761, 0.3064]], "relaxed_in": "r²SCAN+U (U = 2.4 eV on Ni and 2.3 eV on Co)", "starting_structure": "a calculated one from the Open Quantum Materials Database"}, "values": {"electron_mass_mₑ": 3.5, "electron_density_of_states_mass_mₑ": 5.2, "effective_density_of_conduction_states_at_300_K_per_cm3": 2.9e+20, "conduction_bottom_at": "Γ", "distance_to_the_next_conduction_band_of_its_spin_eV": 0.01, "distance_to_the_conduction_bottom_of_the_other_spin_eV": 0.02, "hole_mass_mₑ": 3.8, "hole_density_of_states_mass_mₑ": 7.1, "effective_density_of_valence_states_at_300_K_per_cm3": 4.7e+20, "valence_top_at": "near k = (0.33, 0, 0)", "distance_to_the_next_valence_band_of_its_spin_eV": 0.0, "distance_to_the_valence_top_of_the_other_spin_eV": 0.01}, "ground_state": {"method": "r²SCAN+U", "program": "dft", "energy_above_hull_meV_per_atom": 68, "magnetic_order": "ferrimagnetic"}, "notes_on_the_results": {"notes": ["HSE06 puts the valence top at Γ, so the holes' masses may differ from these.", "The gap of these bands, 1.17 eV, is well under HSE06's, 2.35, but HSE06 can overstate the gaps of such compounds, so either may be the nearer."], "on_the_method": {"known_error": "We have no test on magnets or on bands as narrow as its electrons' and holes', whose masses depend strongly on the functional and the U, and whose real carriers often hop as small polarons."}}, "run_times": {"this_property": ["r²SCAN+U single point with band energies, 6 runs (20 atoms, 6×6×6 k-mesh, spin-polarised): from 10 s (bands at 51 k-points) to 90 s (bands at 269 k-points) on 16 vCPUs, summing to 5.0 min.", "BoltzTraP2, band interpolation and Boltzmann transport (20 atoms, 17 bands, 545 irreducible k-points): 12 s on 4 vCPUs (AMD EPYC).", "Together these used 81 vCPU-minutes."]}}